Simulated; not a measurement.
{"formula": "Ca4Ta2O9", "space_group": "Pbcn", "property": "relaxed structure and formation energy", "method": {"name": "r²SCAN", "program": "dft", "known_error": "On oxides and halides in our tests, it missed measured formation enthalpies by 0.07 eV per atom and volumes by 1% on average. Its competing phases and elements may have used any of our builds. Put on one zero, their energies agreed within 0.13 meV per atom in nine of ten, but about one magnetic run in fifty ended in another state."}, "notes": ["A learned potential took the relaxation's first steps, and DFT finished it. No distortion of lower symmetry was looked for, except any that an order of spins or orbitals brings, so the crystal may be unstable against one.", "The values with spin–orbit coupling rest on a further run, with no atom moved. All the others leave it out.", "The hull is built from a list of measured and predicted phases of these elements, in the same method. Most of those were relaxed by a learned potential and then loosely by DFT, which in a few left the potential's cell as it was.", "In our tests the cohesive energies of 22 transition metals missed by 0.4 eV per atom on average, and a compound carries its elements' errors in proportion.", "A label such as Ca1 counts that element's sites, in the structure's order.", "The formation energy is relative to fcc Ca, bcc Ta and O₂ molecules.", "In a wide-gap oxide of Ti, V, Nb, Ta, Mo or W, the gap in r²SCAN is typically 0 to 15% below the measured edge of absorption, by our tests."], "structure": {"cell": {"a": 9.781, "b": 5.646, "c": 14.717}, "sites": [["Ca", "8d", 0.1646, -0.0005, 0.2046], ["Ca", "8d", 0.1639, 0.0062, 0.4879], ["Ta", "8d", 0.0038, 0.5024, 0.8536], ["O", "4c", 0, 0.7556, 0.25], ["O", "8d", 0.0145, 0.1885, 0.0929], ["O", "8d", 0.1311, 0.3686, 0.2541], ["O", "8d", 0.1455, 0.3568, 0.9179], ["O", "8d", 0.1586, 0.3393, 0.5986]], "relaxed_in": "r²SCAN", "before_relaxation": {"source": "a calculated one from the Materials Project", "space_group": "Pbcn", "cell": {"a": 9.834, "b": 5.691, "c": 14.948}, "sites": [["Ca", "8d", 0.1639, 0.0058, 0.2026], ["Ca", "8d", 0.1641, 0.0116, 0.4876], ["Ta", "8d", 0.0052, 0.4968, 0.8527], ["O", "4c", 0, 0.7629, 0.25], ["O", "8d", 0.0126, 0.1953, 0.0925], ["O", "8d", 0.1315, 0.3743, 0.2529], ["O", "8d", 0.1479, 0.3479, 0.916], ["O", "8d", 0.1577, 0.3344, 0.5982]]}}, "values": {"formation_energy_eV_per_atom": -3.285, "energy_above_hull_meV_per_atom": 57, "cohesive_energy_eV_per_atom": 6.61, "band_gap_eV": 5.11, "gap_is_direct": true, "least_direct_gap_eV": 5.11, "density_g_per_cm3": 5.45, "volume_Å3_per_atom": 13.54, "magnetic_order": "none", "formation_energy_with_spin_orbit_eV_per_atom": -3.283, "band_gap_with_spin_orbit_eV": 5.05, "least_direct_gap_with_spin_orbit_eV": 5.05, "dimensions_of_bonding": 3, "is_polar": false, "nearest_neighbours_Å": {"Ta–O": 1.87, "Ca–O": 2.22}, "neighbours": {"Ca1": "6 O at 2.22 to 2.50 Å [CaO₆ octahedron, uneven bonds, angles 72 to 112°]", "Ca2": "6 O at 2.27 to 2.56 Å [CaO₆ octahedron, uneven bonds, angles 80 to 103°]", "Ta": "6 O at 1.87 to 2.19 Å [TaO₆ octahedron, uneven bonds, angles 72 to 105°]", "O1 and O3": "2 Ta at 2.05 to 2.19 Å and 2 Ca at 2.22 to 2.25 Å", "O2": "1 Ta at 1.92 Å and 3 Ca (1 at 2.35, 1 at 2.39 and 1 at 2.45 Å)", "O4": "1 Ta at 1.87 Å and 2 Ca at 2.27 and 2.30 Å", "O5": "1 Ta at 1.97 Å and 4 Ca at 2.47 to 2.56 Å"}, "shortest_distances_of_other_pairs_Å": {"Ta–Ta": 3.05, "Ca–Ca": 3.19, "Ca–Ta": 3.37}, "lowest_mixture_of_other_formulas": [{"formula": "Ca5Ta4O15", "space_group": "P-3c1", "share_of_atoms": 0.8, "formation_energy_eV_per_atom": -3.33, "structure_is_by_analogy": true}, {"formula": "CaO", "space_group": "Fm-3m", "share_of_atoms": 0.2, "formation_energy_eV_per_atom": -3.219, "structure_is_from": "the Materials Project"}], "energy_above_that_mixture_meV_per_atom": 22}, "notes_on_the_results": {"notes": ["Through its 6 O, Ca1 shares a face with 1 Ca, edges with 2 Ca and 3 Ta, and corners with 4 Ca (Ca–O–Ca 103 to 132°) and 3 Ta. Through its 6 O, Ca2 shares a face with 1 Ca, edges with 3 Ca, and corners with 3 Ca (Ca–O–Ca 126 to 132°) and 6 Ta. Through its 6 O, Ta shares a face with 1 Ta, edges with 3 Ca, and corners with 9 Ca.", "The crystal lies 57 meV per atom above another structure of this formula, one from the Materials Project in space group P2_1/c. That structure has a formation energy of −3.342 eV per atom and 12.7 Å³ per atom, and is listed with 60 atoms in its primitive cell. On its own mesh of k-points, that structure's gap is 4.5 eV in r²SCAN.", "No moments survive from a start with parallel spins.", "The band gap is direct, at Γ."]}, "run_times": {"relaxation_and_ground_state": ["The learned potential PET-MAD, first guess at the structure, which DFT may not use (60 atoms): 34 s on 4 vCPUs (Intel Xeon).", "r²SCAN single point, 2 runs (60 atoms): 19 s (12 k-points, spin-polarised) and 31 s (48 k-points) on 16 vCPUs (Intel Xeon).", "r²SCAN single point (60 atoms, 8 k-points): 27 s on 4 vCPUs (AMD EPYC).", "r²SCAN relaxation (60 atoms, 12 k-points, 5 steps): 9 s on 16 vCPUs (AMD EPYC).", "r²SCAN single point with band energies, 2 runs (60 atoms, 12 k-points): 12 s (bands at 4 k-points) and 29 s (bands at 39 k-points) on 16 vCPUs.", "r²SCAN+SOC single point with band energies (60 atoms, 8 k-points, bands at 11 k-points): 1.8 min on 16 vCPUs (Intel Xeon).", "Together these used 59 vCPU-minutes."]}}